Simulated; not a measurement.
{"formula": "NdMnB4", "space_group": "Pbam", "property": "magnetic moments under pressure", "method": {"name": "r²SCAN, from cells of slightly less and more volume with the shape and atoms relaxed, at 0 K", "program": "our DFT code", "known_error": "In our tests of r²SCAN on three strongly magnetic metals, the net moment's fall with pressure was within 12% of the measured one in two of them, but three times too small in YFe₂, and in 29 crystals whose d ln m/d ln V was 1 or more, another meta-GGA found no magnetic order in half, and typically differed by a factor of two in the rest; none of those tests used our PAW files with 4f in the core."}, "notes": ["The remaining notes are on the crystal's structure and ground state.", "Nd is calculated as trivalent, with its 4f electrons held in the core, so their moment and levels are left out. Its PAW file is pslibrary's, regenerated with an added f projector that was set by agreement with VASP.", "r²SCAN can give a metal moments that are too large, or that the real one lacks, and can choose the wrong order."], "caution": "The crystal's structure or ground state is in some doubt; see the notes after the results.", "structure": {"cell": {"a": 6.058, "b": 11.755, "c": 3.536}, "sites": [["Nd", "4g", 0.1253, 0.1513, 0], ["Mn", "4g", 0.1314, 0.4147, 0], ["B", "4h", 0.0222, 0.688, 0.5], ["B", "4h", 0.111, 0.5455, 0.5], ["B", "4h", 0.1411, 0.9669, 0.5], ["B", "4h", 0.2198, 0.8168, 0.5]], "relaxed_in": "r²SCAN", "starting_structure": "a calculated one from the Materials Project"}, "values": {"log_moment_slope_with_log_volume": 2.07, "hydrostatic_bulk_modulus_GPa": 168}, "ground_state": {"method": "r²SCAN", "program": "our DFT code", "energy_above_hull_meV_per_atom": 36, "magnetic_order_without_4f_moments": "antiferromagnetic"}, "notes_on_the_results": {"notes": ["With 2% less and more volume (steps of 0.02 in ln V), and the shape and atoms relaxed, in the same magnetic order, the pressure changes by +3.49 and −3.21 GPa, which is a bulk modulus of 168 GPa. Each 1% of volume changes a by 0.27%, b by 0.28% and c by 0.44%.", "The integral of the spin density's size, which is 0.54 μB per atom, changes by −4.26% when squeezed and by +4.00% when stretched, so d ln m/d ln V is 2.07.", "The remaining notes are on the crystal's structure and ground state.", "Learned potentials relaxed some other structures of this formula and put them higher, and DFT didn't calculate them, so one may still be lower."]}, "run_times": {"this_property": ["Our DFT code, r²SCAN relaxation in a fixed cell, 7 runs (48 atoms, 192 k-points, spin-polarised): from 1.7 min (2 steps) to 2.8 min (3 steps) on 16 vCPUs (AMD EPYC), summing to 15 min."]}}